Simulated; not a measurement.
{"formula": "Hf3Ni2Cu", "space_group": "Cmmm", "property": "electric field gradients and quadrupole couplings", "method": {"name": "r²SCAN", "program": "our DFT code", "known_error": "In our tests on 74 crystals, 83 quadrupole couplings of various elements lay typically 10% from the measured ones, and within 25% four times in five, though small ones can be far off."}, "notes": ["The gradients are for atoms at rest. Vzz is the tensor's principal value of largest size. A coupling is the size of eQVzz/h, for the isotope's tabulated quadrupole moment Q (Stone, IAEA, INDC(NDS)-0833, 2021). A site's number counts its element's sites in the structure's order.", "Spin–orbit coupling is left out, which can move the gradients at and beside Hf. In our tests it moved some heavy elements' by next to nothing, and Bi's in Bi₂Se₃ by over half.", "The gradient at Ni is less sure than the known error says. In our repeats of gradients over 0.3 × 10²¹ V/m² that passed our other checks, our DFT code's and VASP's sizes differed by over a quarter at 17 of 48 sites of Ni and 12 of 44 of Ir, against 4% of all others."], "caution": "Some of these results are doubtful; see the notes after them.", "values": {"sites": {"Hf1": {"Vzz_1e21_V_per_m2": 4.64, "asymmetry": 1.0, "isotope": "177Hf", "quadrupole_coupling_size_MHz": 378, "highest_NQR_line_MHz": 72.3}, "Hf2": {"Vzz_1e21_V_per_m2": 2.64, "asymmetry": 0.58, "isotope": "177Hf", "quadrupole_coupling_size_MHz": 215, "highest_NQR_line_MHz": 44.4}, "Ni": {"Vzz_1e21_V_per_m2": -0.53, "asymmetry": 0.95, "isotope": "61Ni", "quadrupole_coupling_size_MHz": 2.09, "highest_NQR_line_MHz": 1.19}, "Cu": {"Vzz_1e21_V_per_m2": -0.88, "asymmetry": 0.62, "Vzz_axis": "along c", "isotope": "63Cu", "quadrupole_coupling_size_MHz": 4.68, "highest_NQR_line_MHz": 2.49}}}, "structure": {"cell": {"a": 4.493, "b": 13.487, "c": 3.178}, "sites": [["Hf", "2a", 0, 0, 0], ["Hf", "4i", 0, 0.3303, 0], ["Ni", "4j", 0, 0.1618, 0.5], ["Cu", "2c", 0.5, 0, 0.5]], "relaxed_in": "r²SCAN", "starting_structure": "a calculated one from the Alexandria database"}, "ground_state": {"method": "r²SCAN", "program": "our DFT code", "energy_above_hull_meV_per_atom": 106, "magnetic_order": "none"}, "notes_on_the_results": {"notes": ["By Löwdin's projections, Cu's d orbitals hold 9.63 electrons, and dxy + dx²−y² − (dxz + dyz)/2 − dz² is 0.00, with z along the axis of Vzz. These counts move charge from anions to cations, so they compare only between sites with like neighbours, and to about 0.03 electron. A positive imbalance makes Vzz more positive, but uneven p orbitals, which aren't counted, often outweigh it.", "At Hf1, Hf2 and Ni, a coarser mesh of k-points may change the gradient by up to a quarter, or by 0.04 × 10²¹ V/m² where it is small.", "Where the asymmetry is near 1, Vzz's sign and axis say little."]}, "run_times": {"this_property": ["Our DFT code, r²SCAN single point with electric field gradients (6 atoms, 3,888 k-points): 38 s on 16 vCPUs (AMD EPYC).", "Our DFT code, r²SCAN single point with electric field gradients (6 atoms, 1,920 k-points): 53 s on 4 vCPUs (AMD EPYC).", "Our DFT code, r²SCAN single point (6 atoms, 936 k-points): 29 s on 4 vCPUs (AMD EPYC).", "Together these used 16 vCPU-minutes."]}}